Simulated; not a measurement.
{"formula": "La4CrOS6", "space_group": "Cm", "property": "magnetic ground state among collinear orders", "method": {"name": "r²SCAN", "program": "dft", "known_error": "On insulators without a U in our tests, it told rightly whether a magnet has a net moment or is an antiferromagnet in 124 of 135, missed measured ordered moments by 0.4 μB on average, and gave an order to 9 of 22 that really have none. Its competing phases and elements may have used one too. Put on one zero, their energies agreed within 0.13 meV per atom in nine of ten, but about one magnetic run in fifty ended in another state."}, "notes": ["The moments are spins alone, and a site's is that within a sphere whose radius is about 0.4 of its atom's shortest bond.", "A label such as Cr2 counts that element's sites, in the structure's order.", "r²SCAN puts the magnetic metals Cr, Fe and Co too low in energy beside many of their compounds, so this crystal's energy above the hull may be too high."], "caution": "Some of these results are doubtful; see the notes after them.", "values": {"magnetic_order": "ferrimagnetic", "kind_of_order_is_decided_in_this_method": true, "net_moment_μB_per_formula_unit": 0.0, "site_moments_μB": {"Cr2": 3.32, "Cr1": -3.35, "S4": -0.04, "S3": -0.04}, "list_of_orders_from_another_structure_or_filling": [{"order": "spins opposed in half of the Cr–Cr pairs at 3.40 Å and 2/3 at 9.52 Å", "energy_meV_per_magnetic_atom": -15.9}, {"order": "parallel spins", "energy_meV_per_magnetic_atom": 0}, {"order": "spins opposed in none of the Cr–Cr pairs at 3.40 Å and 2/3 at 9.52 Å", "energy_meV_per_magnetic_atom": 3.3}, {"order": "spins opposed in half of the Cr–Cr pairs at 3.40 Å and none at 9.52 Å", "energy_meV_per_magnetic_atom": 8.7}, {"order": "spins opposed in all of the Cr–Cr pairs at 3.40 Å and 2/3 at 9.52 Å", "energy_meV_per_magnetic_atom": 10.6}, {"order": "the ground state's order (spins opposed in all of the Cr–Cr pairs at 3.40 Å and none at 9.52 Å)", "energy_meV_per_magnetic_atom": 33}]}, "structure": {"cell": {"a": 16.505, "b": 9.488, "c": 6.832, "beta": 92.08}, "sites": [["La", "2a", 0, 0, 0], ["La", "2a", 0.1329, 0, 0.4745], ["La", "2a", 0.472, 0, 0.9757], ["La", "2a", 0.6052, 0, 0.5129], ["La", "4b", 0.2062, 0.2025, 0.0105], ["La", "4b", 0.4031, 0.2068, 0.5052], ["Cr", "2a", 0.7992, 0, 0.6716], ["Cr", "2a", 0.8016, 0, 0.1741], ["O", "2a", 0.1379, 0, 0.1301], ["O", "2a", 0.4704, 0, 0.6307], ["S", "2a", 0.2708, 0, 0.7295], ["S", "2a", 0.3356, 0, 0.2245], ["S", "2a", 0.6804, 0, 0.9321], ["S", "2a", 0.9247, 0, 0.3815], ["S", "4b", 0.0382, 0.2934, 0.2317], ["S", "4b", 0.0675, 0.2056, 0.729], ["S", "4b", 0.2436, 0.3217, 0.4196], ["S", "4b", 0.3615, 0.3225, 0.8951]], "relaxed_in": "r²SCAN", "starting_structure": "a guess, made by putting other elements into a known structure and scaling its cell"}, "ground_state": {"method": "r²SCAN", "program": "dft", "energy_above_hull_meV_per_atom": 31}, "notes_on_the_results": {"notes": ["By their coarse meshes of k-points, the list's energies can be several meV off.", "The runs in the list of orders had another structure, spin state or filling of the orbitals than the ground state, so their energies don't measure the coupling of its spins.", "The crystal's relaxation began in space group P6_3mc with 24 atoms in the primitive cell, and didn't keep that symmetry.", "Its opposed Cr moments are equal, as in an antiferromagnet, and it counts as ferrimagnetic only because no symmetry relates their sites. Spins are opposed in all of the Cr1–Cr2 pairs at 3.40 Å and in all at 3.43 Å.", "This is the lowest state found from ten collinear starts. The list's distances and energies, per Cr, are from rougher runs with fewer k-points, on the structure to which parallel spins first relaxed. With the two compared states relaxed and with the full k-points, this state lies 26 meV per Cr below parallel spins. The order that is lowest in the list ends 10.5 meV per Cr above this one. In the list, the states at 0, +3.3, +10.6 and +33 are metals.", "This order ends lower than in the list, after a relaxation that strains the crystal by up to 2.1% and shifts atoms by up to 0.18 Å.", "Parallel spins gain 107 meV per Cr on leaving the crystal's symmetry, under which the electrons share a degenerate level's orbitals equally. That comes from filling some of those orbitals rather than others, together with the distortion, and mostly from the filling if the atoms hardly move. The comparison of the orders allows for it.", "Without a U, the gap in r²SCAN of a compound with moments on an open d shell can be several times too narrow."]}}